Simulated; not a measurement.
{"formula": "Ag5(PO4)Te", "space_group": "P4/nmm", "property": "spin–orbit splittings at the band edges", "method": {"name": "r²SCAN with spin–orbit coupling", "program": "dft", "known_error": "In our tests on 11 semiconductors with no atom heavier than tellurium, r²SCAN's split-off energies were typically 5% under the measured ones (in Carrier and Wei, arXiv:cond-mat/0403409), while its gaps are usually too narrow, and its spin splittings have had only one test against measurement (Sakano et al., arXiv:1205.3005)."}, "notes": ["The bands, and so the gap, were made self-consistent with spin–orbit coupling, with no atom moved.", "The crystal has an inversion, which with time reversal keeps every level twofold, so no band's spins are split.", "The remaining notes are on the crystal's structure and ground state.", "r²SCAN puts Cu's and Ag's filled d levels too high, so such a compound's gap is typically 0.8 to 1.5 eV too narrow, and can close."], "values": {"r²SCAN_gap_without_the_coupling_eV": 0.73, "r²SCAN_gap_with_the_coupling_eV": 0.72, "valence_top_at": "M", "conduction_bottom_at": "Γ", "valence_spin_splitting_meV": 0, "valence_spin_splitting_coefficient_α_eV_Å": 0, "conduction_spin_splitting_meV": 0, "conduction_spin_splitting_coefficient_α_eV_Å": 0}, "structure": {"origin_choice": 2, "cell": {"a": 6.986, "c": 7.387}, "sites": [["Ag", "2c", 0.25, 0.25, 0.0347], ["Ag", "8j", 0.0283, 0.0283, 0.2982], ["P", "2a", 0.75, 0.25, 0], ["O", "8i", 0.25, 0.5673, 0.8807], ["Te", "2c", 0.25, 0.25, 0.5112]], "relaxed_in": "r²SCAN", "starting_structure": "a calculated one from the Materials Project"}, "ground_state": {"method": "r²SCAN", "program": "dft", "energy_above_hull_meV_per_atom": 0, "magnetic_order": "none"}, "notes_on_the_results": {"notes": ["Without the coupling, neither edge is a threefold level that lies clear of the other bands, so no split-off energy is given."]}, "run_times": {"this_property": ["r²SCAN+SOC single point with band energies (22 atoms, 48 k-points, with a search for the band edges over many further k-points): 34 s on 16 vCPUs (AMD EPYC)."]}}